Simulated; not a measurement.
{"formula": "C14H8S4", "space_group": "P2/c", "property": "Bader charges", "method": {"name": "r²SCAN+rVV10, with Bader's analysis of the density", "program": "our DFT code", "known_error": "In our tests on over 100 crystals, our DFT code's and VASP's mean charges of an element differed by 0.01 e in the median, and by about 0.3 e at most, in perchlorates, where our DFT code's match a calculation with all the electrons."}, "notes": ["Sites are numbered by element in the order of the structure's list, and are given only where an element's atoms differ by 0.05 e or more.", "A Bader charge is not an oxidation state: in a salt it's usually smaller, and in an alloy it also counts how the atoms share the space.", "Our own script averages the atoms' charges, and gives any maximum of the density on a bond between two like atoms of a non-metal or metalloid to those atoms.", "The remaining notes are on the crystal's structure and ground state.", "In a crystal of molecules, the gap in r²SCAN+rVV10 was typically 35 to 45% narrower than by G₀W₀ in our tests."], "structure": {"cell": {"a": 7.219, "b": 8.468, "c": 10.987, "beta": 111.31}, "sites": [["C", "4g", 0.0223, 0.0618, 0.0413], ["C", "4g", 0.206, 0.2538, 0.6543], ["C", "4g", 0.2225, 0.4067, 0.7034], ["C", "4g", 0.2528, 0.1251, 0.7398], ["C", "4g", 0.2921, 0.431, 0.8377], ["C", "4g", 0.3154, 0.1499, 0.8738], ["C", "4g", 0.3377, 0.3031, 0.9226], ["H", "4g", 0.1801, 0.506, 0.6366], ["H", "4g", 0.306, 0.4495, 0.3749], ["H", "4g", 0.3467, 0.0495, 0.9393], ["H", "4g", 0.3888, 0.3211, 1.0273], ["S", "4g", 0.1329, 0.2272, 0.4837], ["S", "4g", 0.2404, 0.0706, 0.1808]], "relaxed_in": "r²SCAN+rVV10", "starting_structure": "a measured one from the Crystallography Open Database"}, "values": {"mean_charges_e": {"C": -0.09, "H": 0.06, "S": 0.18}, "charges_of_unlike_sites_e": {"C1": -0.27, "C2": -0.15, "C3": 0.0, "C4": -0.15, "C5": -0.02, "C6": 0.0, "C7": -0.03}, "mean_basin_volumes_Å3": {"C": 10.7, "H": 6.8, "S": 25.9}}, "ground_state": {"method": "r²SCAN+rVV10", "program": "our DFT code", "energy_above_hull_meV_per_atom": 211, "magnetic_order": "none"}, "run_times": {"this_property": ["Our DFT code, r²SCAN+rVV10 single point with Bader charges (52 atoms, 72 k-points): 30 s on 16 vCPUs (Intel Xeon)."]}}